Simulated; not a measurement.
{"formula": "Hg2P2Se6", "space_group": "C2/c", "property": "point defect", "of": {"defect": "I on Se's site", "site": ["Se", "8f", 0.2142, 0.1096, 0.1583]}, "method": {"name": "r²SCAN+rVV10 supercell at one k-point, searched from several starting structures in PBEsol, corrected for its size, and set against HSE06's band edges", "program": "VASP 6.6.1, with our DFT code for the band edges and the permittivity, and pydefect 0.10.1 for the correction"}, "notes": ["Only the nearest neighbours are listed, so longer bonds may be left out.", "The remaining notes are on the crystal's structure and ground state.", "The gap in r²SCAN+rVV10 is typically 20 to 30% too narrow, by our tests."], "caution": "Some of these results are doubtful; see the notes after them.", "structure": {"cell": {"a": 6.572, "b": 11.445, "c": 13.691, "beta": 98.28}, "sites": [["Hg", "8f", 0.1765, 0.0918, 0.4393], ["P", "8f", 0.206, 0.2339, 0.9168], ["Se", "8f", 0.1188, 0.4186, 0.1227], ["Se", "8f", 0.1279, 0.1996, 0.6124], ["Se", "8f", 0.2142, 0.1096, 0.1583]], "relaxed_in": "r²SCAN+rVV10", "starting_structure": "a measured one from the Crystallography Open Database"}, "values": {"host_band_gap_eV": 1.9, "stable_charges": [1, -1], "further_charges_may_be_stable": true, "transition_levels": [{"charges": "+1/-1", "above_valence_band_eV": 1.32, "below_conduction_band_eV": 0.57}], "formation_energy_with_fermi_level_at_valence_band_top_eV": {"+1": 0.43, "0": 1.84, "-1": 3.07}, "formation_energy_with_fermi_level_in_mid_gap_eV": 1.37, "growth_for_these_energies": {"favours_the_defect": "most", "chemical_potentials_from_elements_at_0_K_eV": {"I": -1.06, "Se": -0.22}, "in_equilibrium_with": ["I₂ gas at 1000 K and 1 bar", "elemental P", "solid HgSe from the Materials Project"]}, "capture_of_a_carrier": {"charge_before": -1, "captures": "hole", "zero_phonon_line_eV": 1.23, "relaxation_energy_eV": 0.56, "mean_phonon_energy_meV": 15, "huang_rhys_factor": 37.4, "classical_barrier_to_nonradiative_capture_eV": 0.2, "emission_peak_if_radiative_eV": 0.67, "emission_width_at_300_K_eV": 0.41}}, "ground_state": {"method": "r²SCAN+rVV10", "program": "our DFT code", "energy_above_hull_meV_per_atom": 0, "magnetic_order": "none"}, "notes_on_the_results": {"notes": ["Charges from +1 to −1 were calculated, in a supercell of 60 atoms whose images lie 11.4 Å apart. There, at one mean-value k-point, away from Γ, VASP relaxed twelve defect structures with PBEsol, and then, with r²SCAN+rVV10, the best at each charge that the defect held. A relaxation stops, often at its first step in the second functional, once it is predicted to gain under 4 meV more in the first or 8 meV in the second, and that gain is counted. One that runs out of steps may have up to 50 meV left. The size correction (after Kumagai and Oba) uses a static permittivity taken as 7.7 to 17.9 by axis. In our DFT code's perturbation theory with r²SCAN a polar vibration is too near zero in frequency to fix the permittivity, and that vibration is taken as real and very soft. Of three sites it is on the one that is lowest at a charge of +1, by 0.25 and 0.28 eV in PBEsol. Its other charges were started only there, and on another site its levels may differ.", "Aligned by the mean electrostatic potential, HSE06's valence-band top lies 0.25 eV below r²SCAN+rVV10's, and its conduction-band bottom 0.24 eV above r²SCAN+rVV10's, whose gap is 1.40 eV with the supercell's settings. These values leave out spin–orbit coupling, which narrows the ground state's gap by 0.04 eV. Unless it is said below, a deep level stays put while those edges move, so its depth changes by that edge's shift.", "The level (+1/−1) takes more than one electron at once, but there the charge 0 lies 0.09 eV higher, so near that a negative U isn't shown.", "At a charge of +1, it has 1 P at 2.44 Å, where Se had 1 P at 2.17 Å, and one Hg atom has moved 0.8 Å away from the defect's site. At a charge of −1, it has 2 Hg at 2.84 to 3.38 Å, 1 P at 3.15 Å and 3 Se at 3.41 to 3.46 Å, where Se had 1 P at 2.17 Å, 1 Hg at 2.73 Å and 1 Se at 3.62 Å, and lies 1.0 Å off the site.", "At a charge of −1 the defect can capture a hole from the valence-band top, which frees 1.23 eV. The atoms then move, by 8.6 amu^½ Å in mass-weighted distance, and give 0.56 eV to phonons, so the emission peaks at 0.67 eV. Of that relaxation, 0.07 eV is the correction for the cell's size, mostly for the ions' polarisation beyond it. The motion and its forces are only those within the cell. By the forces that set off that motion, the phonons' mean energy is 15 meV, and so the Huang–Rhys factor is 37. That makes the band 0.22 eV wide at half its height in the cold, and 0.41 eV at 300 K. The two states' parabolas cross 0.20 eV up, which is the classical barrier to capture without light. Any error in HSE06's gap passes into these energies. This capture is at the level (0/−1), 1.23 eV above the valence-band top and 0.67 eV below the conduction-band bottom. That isn't among the levels above, since the state at a charge of 0 misses being stable by 0.09 eV where it comes nearest. In that state, with one unpaired electron and 69% of the atoms' spin on one I and one P, it has 1 P at 2.79 Å and 1 Hg at 3.11 Å, where Se had 1 P at 2.17 Å and 1 Hg at 2.73 Å, and lies 0.5 Å off the site. Stiff modes rule the phonons' mean energy, so the Huang–Rhys factor is a lower bound. In our tests in GaN, this method's emission peaks were 0.15 to 0.9 eV too low.", "I₂ is taken as no richer than at 1000 K and 1 bar, and all else is at 0 K. The supercell's shape and volume were held, and the strain around this I reaches its images, so the formation energies may be too high or too low."], "on_the_method": {"known_error": "Twenty donors' levels were 0.15 eV from measured ones on average, but the seven deeper than 0.1 eV were 0.4 off and the worst 1.4; formation energies were 0.5 eV off for Schottky and Frenkel pairs, nearly all in halides, and a like calculation of neutral oxygen vacancies was 0.8 eV off."}}, "run_times": {"this_property": ["Our DFT code, r²SCAN single point (20 atoms, 24 k-points): 17 s on 4 vCPUs (AMD EPYC).", "Our DFT code, r²SCAN single point (20 atoms, 105 k-points): 13 s on 16 vCPUs (AMD EPYC).", "Our DFT code, r²SCAN single point with band energies, 3 runs (20 atoms): from 7 s (45 k-points, bands at 4 k-points) to 27 s (24 k-points, bands at 67 k-points) on 16 vCPUs, summing to 53 s.", "Our DFT code, r²SCAN single point with band energies, 2 runs (20 atoms, 24 k-points): 19 s (bands at 5 k-points) and 24 s (bands at 8 k-points) on 4 vCPUs (AMD EPYC).", "Our DFT code, HSE06 single point with band energies (20 atoms, 30 k-points, bands at 4 k-points): 3.0 min on 32 vCPUs (Intel Xeon).", "Our DFT code, r²SCAN DFPT Γ-point phonons, permittivity and Born charges with their ground state (20 atoms, 50 k-points, further k-points of its own for the field's response): 1.8 min on 16 vCPUs (AMD EPYC).", "pydefect, finite-size charge corrections, 31 runs: 2 to 5 s each on 4 vCPUs, summing to 87 s.", "Its runs, timed or not, include those on the perfect crystal, and any on an element, but not those behind its hull of competing phases."]}}